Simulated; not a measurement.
{"formula": "RbAlSiO4", "space_group": "Pna2_1", "property": "Seebeck coefficient against doping and temperature", "of": {"carriers": "holes"}, "method": {"name": "Boltzmann equation at a constant relaxation time, on r²SCAN's bands with spin–orbit coupling", "program": "The DFT code and BoltzTraP2 26.3.1", "known_error": "In our only tests with gaps over 1 eV in r²SCAN, on three oxides and TiCoSb, whose gaps reach 2.2 eV, it fell short of all 14 measured coefficients, typically by a third. Our checks add no k-points between the lines that a note describes, so a value can occasionally be off by several times what they show, above all where many bands cross near an edge, as in a supercell."}, "notes": ["Each mass is that of one parabolic band with as many holes and the same conductivity or Seebeck coefficient.", "The values without an axis are for grains of all orientations side by side.", "While one sign of carrier conducts, the coefficient depends on how the relaxation time changes with energy, and not on its length. The second set of values has scattering in proportion to the density of states, which in doped crystals missed measurements by more, nearly always falling short, and sometimes had the wrong sign.", "Doping only moves the Fermi level in the static crystal's bands, which is crude at 10²¹ per cm³. Phonon drag and polarons are left out, and whether the crystal can be so doped or so heated isn't calculated.", "The remaining notes are on the crystal's structure and ground state.", "The gap in r²SCAN is typically 20 to 30% too narrow, by our tests."], "caution": "Some of these results are doubtful; see the notes after them.", "structure": {"cell": {"a": 8.756, "b": 9.209, "c": 5.324}, "sites": [["Rb", "4a", 0.0011, 0.2065, 0], ["Al", "4a", 0.1875, 0.5832, 0.0196], ["Si", "4a", 0.1934, 0.416, 0.52], ["O", "4a", 0.0097, 0.415, 0.5184], ["O", "4a", 0.2423, 0.9595, 0.743], ["O", "4a", 0.2429, 0.0337, 0.2237], ["O", "4a", 0.2476, 0.7564, 0.1024]], "relaxed_in": "r²SCAN", "starting_structure": "a calculated one from the Materials Project"}, "values": {"net_doping_per_cm3": [1e+18, 1e+19, 1e+20, 1e+21], "seebeck_coefficient_microvolt_per_K": {"300 K": [698, 500, 305, 131], "600 K": [778, 580, 382, 188], "900 K": [814, 615, 417, 220]}, "seebeck_coefficient_with_scattering_by_density_of_states_microvolt_per_K": {"300 K": [636, 438, 243, 77], "600 K": [731, 533, 336, 151], "900 K": [784, 586, 388, 196]}, "seebeck_coefficient_by_axis_microvolt_per_K": {"a": {"300 K": [713, 515, 320, 146], "600 K": [792, 593, 395, 200], "900 K": [820, 622, 423, 224]}, "b": {"300 K": [663, 465, 268, 79], "600 K": [722, 524, 325, 125], "900 K": [760, 562, 363, 165]}, "c": {"300 K": [697, 499, 302, 122], "600 K": [782, 584, 386, 197], "900 K": [855, 657, 460, 270]}}, "conductivity_over_relaxation_time_1e18_per_ohm_m_s": {"300 K": [0.0071, 0.071, 0.7, 6.0], "600 K": [0.0052, 0.052, 0.51, 4.6], "900 K": [0.004, 0.04, 0.4, 3.7]}, "conductivity_over_relaxation_time_by_axis_1e18_per_ohm_m_s": {"a": {"300 K": [0.014, 0.14, 1.4, 13], "600 K": [0.012, 0.12, 1.2, 11], "900 K": [0.0096, 0.096, 0.96, 9.1]}, "b": {"300 K": [0.0059, 0.059, 0.56, 3.8], "600 K": [0.0029, 0.029, 0.28, 2.2], "900 K": [0.0018, 0.018, 0.17, 1.4]}, "c": {"300 K": [0.0013, 0.013, 0.12, 1.1], "600 K": [0.00089, 0.0088, 0.087, 0.79], "900 K": [0.00077, 0.0077, 0.076, 0.73]}}, "fermi_level_below_the_valence_band_top_eV": {"300 K": [-0.15, -0.09, -0.03, 0.05], "600 K": [-0.36, -0.24, -0.12, 0.01], "900 K": [-0.59, -0.41, -0.23, -0.04]}, "conductivity_mass_in_electron_masses": {"300 K": [3.9, 4.0, 4.0, 4.7], "600 K": [5.5, 5.5, 5.5, 6.1], "900 K": [7.0, 7.0, 7.0, 7.5]}, "seebeck_mass_in_electron_masses": {"300 K": [4.9, 4.9, 4.9, 5.0], "600 K": [4.5, 4.5, 4.5, 4.3], "900 K": [4.0, 4.0, 4.0, 3.8]}, "highest_power_factor_over_relaxation_time_1e10_W_per_m_K2_s": {"300 K": 11, "600 K": 16, "900 K": 18}, "doping_at_that_power_factor_per_cm3": {"300 K": 7e+20, "600 K": 1e+21, "900 K": 1e+21}, "seebeck_coefficient_at_that_power_factor_microvolt_per_K": {"300 K": 157, "600 K": 188, "900 K": 220}, "gap_of_these_bands_eV": 5.19}, "ground_state": {"method": "r²SCAN", "program": "dft", "energy_above_hull_meV_per_atom": 0, "magnetic_order": "none"}, "notes_on_the_results": {"notes": ["The bands have a gap of 5.19 eV, against a gap of 5.19 eV without spin–orbit coupling.", "Within 0.3 eV of their top, the valence bands have maxima at Γ (one valley), at the zone-boundary point k = (0, 0, 0.5) (one valley, 0.08 eV lower), at the zone-boundary point k = (0.5, 0.5, 0) (one valley, 0.25 eV lower) and at the zone-boundary point k = (0.5, 0.5, 0.5) (one valley, shared by 3 bands of one spin, 0.28 eV lower). Here k is in the reciprocal axes of the conventional cell. Valleys with a barrier of under 15 meV between them count as one. Where the coupling parts the spins, a valley that is named for a point may lie beside it. Where two bands cross, the interpolation can make the crossing look like a valley.", "The sums count the calculated bands' states within 1.2 eV of the band edges, with BoltzTraP2's limit on the Fermi function's argument (fd._FD_XMAX) set to 60. For the second set, our script finds the mean squared velocity at each energy in bins of 0.005 meV, on up to eight randomly shifted k-meshes.", "BoltzTraP2 interpolated the bands from 344 k-points that symmetry leaves distinct, and misses further points near the edges by about 1 meV. The crystal's lattice planes lie up to 9.2 Å apart, so each k-point near a band edge was put on a line of 12 across the zone, at right angles to those planes. As a check, the sums were repeated with lines of half as many, and with a Fourier series that is smoother from one line to the next, each time with other random shifts. That changes the given tables of Seebeck coefficients and conductivities by 3% or less, with a coefficient's size taken as at least 86 μV/K and at most 500.", "The highest power factor is sought among the dopings of 10¹⁷ to 10²¹ per cm³ that give the coefficient the carriers' own sign, and leave the Fermi level within 0.5 eV of the gap. At 600 and 900 K it is still rising at one of those limits."]}, "run_times": {"this_property": ["r²SCAN+SOC single point with band energies, 3 runs (28 atoms, 24 k-points): from 37 s (bands at 24 k-points) to 2.5 min (bands at 106 k-points) on 16 vCPUs (AMD EPYC), summing to 4.0 min.", "r²SCAN+SOC single point with band energies (28 atoms, 24 k-points, bands at 219 k-points): 4.9 min on 16 vCPUs (Intel Xeon).", "BoltzTraP2, band interpolation and Boltzmann transport, 3 runs (28 atoms, 28 bands): from 25 s (223 irreducible k-points) to 29 s (344 irreducible k-points) on 4 vCPUs (AMD EPYC), summing to 83 s.", "BoltzTraP2, band interpolation and search for valleys (28 atoms, 28 bands, 131 irreducible k-points): 2 s on 4 vCPUs (Intel Xeon).", "Together these used 2.5 vCPU-hours."]}}